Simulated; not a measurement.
{"formula": "Cs2KCu2Br6", "space_group": "C2/m", "property": "magnetic ordering temperature, exchange couplings and magnons", "method": {"name": "r²SCAN linear response, with a classical Monte Carlo", "program": "The DFT code and UppASD 6.0.2"}, "notes": ["These values belong to the calculated collinear order, which may well not be the real one, and another order would have others.", "The spins are turned slightly, with all the electrons free to relax, and the energy is mapped on E = −Σ J e·e over pairs of unit vectors, so a positive J favours parallel spins.", "The response leaves out the U with which the crystal was relaxed.", "The Curie–Weiss temperature is much rougher than an ordering temperature, and can have the wrong sign where couplings compete.", "A coupling's neighbours are the number of such pairs that an atom of its first site has, on average.", "The remaining notes are on the crystal's structure and ground state.", "r²SCAN+U+rVV10 can choose the wrong magnetic order, or give one to a crystal that really has none."], "caution": "Some of these results are doubtful; see the notes after them.", "structure": {"cell": {"a": 13.702, "b": 7.466, "c": 8.645, "beta": 117.47}, "sites": [["Cs", "4i", 0.2196, 0, 0.7221], ["K", "2a", 0, 0, 0], ["Cu", "4i", 0.4514, 0, 0.3068], ["Br", "4i", 0.2604, 0, 0.1737], ["Br", "8j", 0.0583, 0.2496, 0.3296]], "relaxed_in": "r²SCAN+U+rVV10 (U = 3 eV on Cu)", "starting_structure": "a calculated one from the Alexandria database"}, "values": {"curie_temperature_K": null, "mean_field_temperature_K": 63, "curie_weiss_temperature_K": 63, "model_keeps_the_order": true, "magnon_bandwidth_meV": 139, "mean_spins_with_what_they_induce_μB": {"Cu": 0.5}, "chief_couplings": [{"pair": "Cu–Cu", "distance_Å": 2.97, "neighbours": 1, "J_meV": 1.3}, {"pair": "Cu–Cu", "distance_Å": 7.47, "neighbours": 2, "J_meV": 8.0}, {"pair": "Cu–Cu", "distance_Å": 7.8, "neighbours": 4, "J_meV": 0.05}, {"pair": "Cu–Cu", "distance_Å": 8.04, "neighbours": 2, "J_meV": -0.14}, {"pair": "Cu–Cu", "distance_Å": 9.6, "neighbours": 2, "J_meV": 0.02}, {"pair": "Cu–Cu", "distance_Å": 14.93, "neighbours": 2, "J_meV": -0.49}]}, "ground_state": {"method": "r²SCAN+U+rVV10", "program": "dft", "energy_above_hull_meV_per_atom": 64, "magnetic_order": "ferromagnetic", "kind_of_order_is_decided_in_this_method": false}, "notes_on_the_results": {"notes": ["No d or f shell in it has a moment of over 0.25 μB, so the model takes the atoms with the largest moments for its spins. Such moments needn't act as rigid spins, so its temperatures may be far off.", "An oxide or a halide without a gap is often a false metal, whose couplings can be far from the real crystal's.", "In this calculation it is a metal.", "All of one atom's couplings add up to: Cu +16.3 meV. The model fades them out between 12 and 24 Å, and each sum is of the faded ones, though the chief couplings are given whole.", "In the model this order is stable against every small turn, so no spiral, canting or other order lies lower.", "In a classical Monte Carlo (UppASD) it orders at 13 K, against 63 K in mean field. Its couplings of over a twentieth of the strongest join the spins only into chains. The Monte Carlo's figure then rests on what little holds the order together, and on the shape of the sample that was simulated, so it isn't given as a value. Whether and where the real crystal orders would also depend on quantum fluctuations and on the anisotropy, which is left out.", "The magnons are from linear spin-wave theory without anisotropy, and the stiffness D of ħω = Dq² is 42 meV Å², the geometric mean of three principal values that run from 3.8 to 1400. That is an exchange stiffness A of 0.04 pJ/m. But the long waves depend too much on distant couplings for that to be given as a value. The higher magnons would be broadened by the electrons' spin flips. The model holds these small moments at a fixed size, so its magnons may be far off.", "The response is on a k-mesh of 245 points, with a smearing of 0.1 eV.", "A metal's distant couplings converge slowly. In our test on 142 metals of up to 16 atoms, by the force theorem, a k-mesh 1.5 times as fine, with the couplings faded out by 36 Å, changed the mean-field temperature by a median 1%. It changed those stiffnesses and magnon speeds that we would give as values by a median 3%, and one in ten by over 14%, and it reversed the order's stability against small turns in 9 of the metals.", "The remaining notes are on the crystal's structure and ground state.", "The crystal's relaxation moved far from the starting structure.", "The magnetic order is undecided, since the lowest states are too close to rank with confidence.", "The ground state's Fermi level lies about 0.3 eV below a gap of about 3.1 eV, with 1 hole between them for every 11 atoms.", "The crystal comes out as a metal with its U, which suits insulators: a U favours moments, and an order of charges or orbitals that would open a gap can be missed."]}, "run_times": {"this_property": ["r²SCAN single point (11 atoms, 48 k-points, spin-polarised, light settings): 26 s on 4 vCPUs (Intel Xeon).", "r²SCAN single point with exchange couplings (11 atoms, 245 k-points, spin-polarised): 4.4 min on 16 vCPUs (Intel Xeon).", "UppASD, classical Heisenberg Monte Carlo temperature scan with the model's ground state and spin waves (2 spins and 286 couplings per cell, supercells of some thousands of spins): 1.9 min on 2 vCPUs (AMD EPYC).", "Together these used 76 vCPU-minutes."]}}